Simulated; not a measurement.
{"formula": "C6H15Cu6NS5", "space_group": "P-1", "property": "refractive index and optical absorption", "method": {"name": "r²SCAN+rVV10 by independent particles, moved to HSE06's gap, without excitons, local fields, phonons or spin–orbit coupling", "program": "dft", "known_error": "In our tests on 54 crystals with direct gaps over 1.2 eV, it missed the refractive index measured below the gap by 3% on average, while Abbe numbers were about a quarter too high, and absorption near the edge was often only half the measured."}, "notes": ["Local fields, which are strong in a molecule or a molecular ion, would lower the index most along its bonds, and can halve the birefringence.", "The onsets share the error of HSE06's gap. In our tests on 80 compounds of Cu or Ag, HSE06 missed the measured gap by 0.35 eV on average, and was usually too narrow.", "Coordinates of k are in the reciprocal axes of the conventional cell.", "The remaining notes are on the crystal's structure and ground state.", "r²SCAN+rVV10 puts Cu's and Ag's filled d levels too high, so such a compound's gap is typically 0.6 to 1.1 eV too narrow, and can close."], "caution": "The crystal's structure or ground state is in some doubt; see the notes after the results.", "structure": {"cell": {"a": 8.472, "b": 8.785, "c": 12.019, "alpha": 68.52, "beta": 83.57, "gamma": 64.74}, "sites": [["N", "2i", 0.1216, 0.1816, 0.4074], ["H", "2i", 0.2148, 0.3087, 0.6411], ["H", "2i", 0.122, 0.6134, 0.3683], ["H", "2i", 0.1827, 0.7834, 0.3706], ["H", "2i", 0.1496, 0.547, 0.5782], ["H", "2i", 0.2722, 0.6713, 0.2649], ["H", "2i", 0.2551, 0.8842, 0.0574], ["H", "2i", 0.3709, 0.3986, 0.6312], ["H", "2i", 0.3673, 0.8599, 0.9266], ["H", "2i", 0.3781, 0.9535, 0.3247], ["H", "2i", 0.4087, 0.2387, 0.4656], ["H", "2i", 0.3837, 0.7574, 0.5268], ["H", "2i", 0.429, 0.4473, 0.4077], ["H", "2i", 0.4642, 0.6976, 0.0696], ["H", "2i", 0.5852, 0.1513, 0.7846], ["H", "2i", 0.4567, 1.0389, 0.7798], ["Cu", "2i", 0.013, 0.1454, 0.1141], ["Cu", "2i", -0.002, 0.3172, 0.88], ["Cu", "2i", 0.0578, 0.3122, 0.2394], ["Cu", "2i", 0.2137, 0.9828, 0.675], ["Cu", "2i", 0.2671, 0.6233, 0.8228], ["Cu", "2i", 0.3142, 0.3875, 0.1483], ["C", "2i", 0.1572, 0.7234, 0.3137], ["C", "2i", 0.2345, 0.4216, 0.6452], ["C", "2i", 0.1559, 0.104, 0.5099], ["C", "2i", 0.3413, 0.7875, 0.0166], ["C", "2i", 0.4135, 0.9618, 0.2334], ["C", "2i", 0.4937, 0.3049, 0.4207], ["S", "2i", 0.0249, 0.108, 0.7936], ["S", "2i", 0.1841, 0.4345, 0.7942], ["S", "2i", 0.232, 0.6543, 0.0052], ["S", "2i", 0.2582, 0.1708, 0.127], ["S", "2i", 0.4554, 0.7276, 0.723]], "relaxed_in": "r²SCAN+rVV10", "starting_structure": "a measured one from the Crystallography Open Database"}, "values": {"refractive_index_at_long_wavelengths": 2.09, "electronic_permittivity": 4.37, "refractive_index_at_589_nm": 2.22, "refractive_index_at_589_nm_by_polarisation": {"at 27° from c": 2.18, "at 42° from a": 2.2, "at 17° from b": 2.29}, "birefringence_at_long_wavelengths": 0.045, "birefringence_at_589_nm": 0.112, "abbe_number": null, "onset_of_direct_absorption_at_1_per_μm_eV": 2.64, "onset_above_band_gap_eV": 0.13, "onset_of_direct_absorption_at_10_per_μm_eV": 3.22, "direct_absorption_at_589_nm_per_μm": 0, "efficiency_of_an_ideal_solar_cell_0.5_μm_thick_by_direct_absorption_percent": 9.3}, "ground_state": {"method": "r²SCAN+rVV10", "program": "dft", "energy_above_hull_meV_per_atom": 142, "magnetic_order": "none"}, "notes_on_the_results": {"notes": ["Every transition is moved up by 0.96 eV, which makes the least direct gap 2.62 eV, as in HSE06. The band gap in HSE06 is 2.51 eV, and without phonons nothing is absorbed between the two.", "The transition across r²SCAN+rVV10's least direct gap, at a point near k = (0.49, 0.27, 0.22), is weak: its Kane energy 2|p|²/m is 0.13 eV, as a mean over polarisations. The first transition at that point whose mean Kane energy is 1 eV or more lies 2.59 eV higher.", "Some polarisation reaches 1 per μm at 2.62 eV, and at 2.98 eV all of them do, a spread of 0.36 eV. The first polarisation lies at 8° from b and the last at 26° from c, 80° apart.", "Up to 10 eV, the mean ε₂, smoothed by 0.1 eV, has a peak of 3.8 at 5.9 eV.", "The mean index rises by 0.1725 from 656 to 486 nm, for an Abbe number of 7.1, which doesn't count, since the crystal absorbs at or near those wavelengths.", "Sunlight (AM1.5G) offers 6.1 mA/cm² above the band gap of 2.51 eV, of which a film 500 nm thick on a mirror, with no reflection at its front, absorbs 4.6 by direct transitions. With only the radiative loss of a perfect absorber with that gap, a film's efficiency would be 9.3%.", "The remaining notes are on the crystal's structure and ground state.", "The crystal's relaxation moved far from the starting structure.", "Its volume ends 7% smaller than in the measured structure from which it began."]}, "run_times": {"this_property": ["HSE06 single point with band energies (66 atoms, 12 k-points, bands at 7 k-points): 45 s on 32 vCPUs (AMD EPYC).", "r²SCAN+rVV10 single point with independent-particle optics (66 atoms, 24 k-points, 12-point k-mesh for the optics, 360 bands, k·p interpolation between the k-points): 96 s on 16 vCPUs (AMD EPYC).", "r²SCAN+rVV10 single point with independent-particle optics (66 atoms, 24 k-points, 1 k-point for the optics, 88 empty bands): 72 s on 16 vCPUs (AMD EPYC).", "Together these used 69 vCPU-minutes."]}}